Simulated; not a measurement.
{"formula": "Sr2La2O5", "space_group": "Cmce", "property": "Seebeck coefficient against doping and temperature", "of": {"carriers": "holes"}, "method": {"name": "Boltzmann equation at a constant relaxation time, on r²SCAN's bands with spin–orbit coupling", "program": "The DFT code and BoltzTraP2 26.3.1", "known_error": "In our only tests with gaps over 1 eV in r²SCAN, on three oxides and TiCoSb, whose gaps reach 2.2 eV, it fell short of all 14 measured coefficients, typically by a third."}, "notes": ["BoltzTraP2 interpolated the bands from 96 k-points that symmetry leaves distinct, and misses further points near the edges by about 1 meV.", "Each mass is that of one parabolic band with as many holes and the same conductivity or Seebeck coefficient.", "While one sign of carrier conducts, the coefficient depends on how the relaxation time changes with energy, and not on its length. The second set of values has scattering in proportion to the density of states, which in doped crystals missed measurements by more, nearly always falling short, and sometimes had the wrong sign.", "Doping only moves the Fermi level in the static crystal's bands, which is crude at 10²¹ per cm³. Phonon drag and polarons are left out, and whether the crystal can be so doped or so heated isn't calculated.", "The remaining notes are on the crystal's structure and ground state.", "The gap in r²SCAN is typically 20 to 30% too narrow, by our tests."], "caution": "Some of these results are doubtful; see the notes after them.", "structure": {"cell": {"a": 12.277, "b": 6.821, "c": 6.858}, "sites": [["Sr", "8d", 0.2063, 0, 0], ["La", "8f", 0, 0.1673, 0.667], ["O", "4a", 0, 0, 0], ["O", "16g", 0.13, 0.1585, 0.3481]], "relaxed_in": "r²SCAN", "starting_structure": "a calculated one from the Alexandria database"}, "values": {"net_doping_per_cm3": [1e+18, 1e+19, 1e+20, 1e+21], "seebeck_coefficient_microvolt_per_K": {"300 K": [646, 448, 255, 106], "600 K": [743, 545, 349, 164], "900 K": [791, 593, 395, 202]}, "seebeck_coefficient_with_scattering_by_density_of_states_microvolt_per_K": {"300 K": [584, 386, 198, 56], "600 K": [681, 483, 287, 108], "900 K": [735, 537, 339, 148]}, "seebeck_coefficient_by_axis_microvolt_per_K": {"a": {"300 K": [664, 469, 290, 178], "600 K": [886, 689, 493, 309], "900 K": [943, 745, 547, 348]}, "b": {"300 K": [647, 449, 255, 100], "600 K": [735, 537, 340, 153], "900 K": [779, 580, 382, 188]}, "c": {"300 K": [645, 447, 255, 110], "600 K": [746, 548, 351, 167], "900 K": [792, 593, 396, 201]}}, "conductivity_over_relaxation_time_1e18_per_ohm_m_s": {"300 K": [0.012, 0.12, 1.2, 9.6], "600 K": [0.0093, 0.093, 0.92, 8.1], "900 K": [0.0069, 0.069, 0.69, 6.2]}, "conductivity_over_relaxation_time_by_axis_1e18_per_ohm_m_s": {"a": {"300 K": [0.00035, 0.0035, 0.033, 0.37], "600 K": [0.00053, 0.0053, 0.054, 0.65], "900 K": [0.00081, 0.0081, 0.082, 0.9]}, "b": {"300 K": [0.019, 0.19, 1.8, 15], "600 K": [0.014, 0.14, 1.4, 12], "900 K": [0.0099, 0.099, 0.98, 8.7]}, "c": {"300 K": [0.017, 0.17, 1.7, 14], "600 K": [0.013, 0.13, 1.3, 12], "900 K": [0.01, 0.1, 1.0, 9.1]}}, "fermi_level_below_the_valence_band_top_eV": {"300 K": [-0.13, -0.07, -0.01, 0.09], "600 K": [-0.33, -0.21, -0.09, 0.05], "900 K": [-0.55, -0.37, -0.19, 0.0]}, "conductivity_mass_in_electron_masses": {"300 K": [2.3, 2.3, 2.4, 2.9], "600 K": [3.0, 3.0, 3.1, 3.5], "900 K": [4.1, 4.1, 4.1, 4.5]}, "seebeck_mass_in_electron_masses": {"300 K": [3.3, 3.3, 3.3, 3.9], "600 K": [3.5, 3.5, 3.5, 3.5], "900 K": [3.3, 3.4, 3.3, 3.3]}, "highest_power_factor_over_relaxation_time_1e10_W_per_m_K2_s": {"300 K": 11, "600 K": 22, "900 K": 25}, "doping_at_that_power_factor_per_cm3": {"300 K": 1e+21, "600 K": 9e+20, "900 K": 1e+21}, "seebeck_coefficient_at_that_power_factor_microvolt_per_K": {"300 K": 106, "600 K": 170, "900 K": 202}, "gap_of_these_bands_eV": 3.89}, "ground_state": {"method": "r²SCAN", "program": "dft", "energy_above_hull_meV_per_atom": 60, "magnetic_order": "none"}, "notes_on_the_results": {"notes": ["The bands have a gap of 3.89 eV, against a gap of 3.92 eV without spin–orbit coupling. r²SCAN puts empty f bands too low and filled ones too high, so these results would be unreliable if the narrow f bands of La lay near a band edge, which this calculation doesn't tell.", "Within 0.3 eV of their top, the valence bands have maxima at Γ (one valley), at Γ (one valley, 0.09 eV lower), at the zone-boundary point k = (1, 0, 0.5) (one valley, 0.26 eV lower) and at Γ (one valley, 0.26 eV lower). Here k is in the reciprocal axes of the conventional cell. Valleys with a barrier of under 15 meV between them count as one.", "The values without an axis are for grains of all orientations side by side. It can conduct under 5% as well along a as it does at best, so the coefficient there is of little use.", "The highest power factor is sought among the dopings of 10¹⁷ to 10²¹ per cm³ that give the coefficient the carriers' own sign, and leave the Fermi level within 0.5 eV of the gap. At 300 and 900 K it is still rising at one of those limits."]}, "run_times": {"this_property": ["r²SCAN+SOC single point with band energies, 2 runs (18 atoms, 36 k-points): 30 s (bands at 36 k-points) and 50 s (bands at 84 k-points) on 16 vCPUs (AMD EPYC).", "BoltzTraP2, band interpolation and Boltzmann transport (18 atoms, 22 bands, 96 irreducible k-points): 5 s on 4 vCPUs (AMD EPYC).", "BoltzTraP2, band interpolation and search for valleys (18 atoms, 22 bands, 96 irreducible k-points): 2 s on 4 vCPUs (AMD EPYC).", "Together these used 22 vCPU-minutes."]}}